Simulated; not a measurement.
{"formula": "ReH2Cl6", "space_group": "C2/c", "property": "orbital make-up of the electronic states", "method": {"name": "r²SCAN+rVV10, with Löwdin's projections of the states", "program": "our DFT code", "known_error": "In our tests on 61 crystals, our DFT code and VASP agreed within 0.05 eV on a centre and 1 point on a share nine times in ten, but another choice of orbitals often changes a share by 10 to 60% of itself, and typically moves a centre by 0.1 eV, or by 0.3 for an early metal's d and 0.7 for a metal's p."}, "notes": ["Our DFT code projects the states on free atoms' orbitals, made orthogonal by Löwdin's method, and our own script averages over energy, so counts and shares are approximate.", "A shell's centre is the mean energy of the middle 80% of its filled states, over all its element's atoms, and its marks are the means around their 10% and 90% points. Its count includes its share of the bonds, so a formally empty shell has one too.", "Energies are from the valence-band top, and states are counted down to −12 eV, or −17 for Cl 3p. A shell may have gaps between its marks, so its centre is a mean and needn't be a level. Weight in a distant band can pull a mark far out, and the centre too.", "The shares of the highest filled and the lowest empty state are means over any states that are degenerate with them. Those within 0.3 eV can differ, since a flatter band nearby can outweigh that state.", "The rest of the states lies in shells that aren't named, such as most elements' outer s, or in no orbital, as between the atoms. Most metals' empty p shells aren't projected on, so their neighbours' counts and shares take in part of that weight.", "These states are calculated without spin–orbit coupling, which would split Re 5d.", "The remaining notes are on the crystal's structure and ground state.", "Without a U, the gap in r²SCAN+rVV10 of a compound with moments on an open d shell can be several times too narrow.", "With spin–orbit coupling a gap in r²SCAN+rVV10 is usually too narrow, so it needn't be nearer the real one than the gap without.", "The magnetic orders were compared without spin–orbit coupling, which is strong on Re, and can change which is lowest.", "r²SCAN+rVV10 can choose the wrong magnetic order, or give one to a crystal that really has none."], "caution": "The crystal's structure or ground state is in some doubt; see the notes after the results.", "values": {"filled_shells": {"Re 5d": {"electrons_per_atom": 5.0, "centre_eV": -3.21, "lower_mark_eV": -5.6, "upper_mark_eV": -0.2}, "H 1s": {"electrons_per_atom": 0.4, "centre_eV": -5.91, "lower_mark_eV": -6.4, "upper_mark_eV": -4.9}, "Cl 3p": {"electrons_per_atom": 5.3, "centre_eV": -3.12, "lower_mark_eV": -5.7, "upper_mark_eV": -1.4}}, "shares_within_0.3_eV_of_the_valence_band_top_percent": {"Re 5d": 50, "Cl 3p": 49, "the rest": 1}, "shares_within_0.3_eV_of_the_conduction_band_bottom_percent": {"Re 5d": 73, "Cl 3p": 24, "the rest": 3}, "shares_of_the_highest_filled_state_percent": {"Re 5d": 50, "Cl 3p": 49, "the rest": 1}, "shares_of_the_lowest_empty_state_percent": {"Re 5d": 70, "Cl 3p": 26, "the rest": 3}}, "structure": {"cell": {"a": 12.301, "b": 10.832, "c": 5.979, "beta": 97.87}, "sites": [["Re", "4e", 0, 0.092, 0.25], ["H", "8f", 0.124, 0.4754, 0.7967], ["Cl", "8f", 0.1102, 0.0746, 0.6093], ["Cl", "8f", 0.1146, 0.2337, 0.1319], ["Cl", "8f", 0.1292, 0.4093, 0.6168]], "relaxed_in": "r²SCAN+rVV10", "starting_structure": "a calculated one from the Alexandria database"}, "ground_state": {"method": "r²SCAN+rVV10", "program": "our DFT code", "energy_above_hull_meV_per_atom": 19, "magnetic_order": "antiferromagnetic"}, "notes_on_the_results": {"notes": ["The remaining notes are on the crystal's structure and ground state.", "In its magnetic order, a distortion strains the crystal by up to 0.3% and shifts atoms by up to 0.02 Å, which is averaged out in the structure that is given."]}, "run_times": {"this_property": ["Our DFT code, r²SCAN+rVV10 single point with density of states (36 atoms, 3×3×3 k-mesh, 252-point k-mesh for the density of states, spin-polarised): 5.0 min on 16 vCPUs (Intel Xeon)."]}}